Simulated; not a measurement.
{"formula": "RuGe", "space_group": "Pnma", "property": "orbital make-up of the electronic states", "method": {"name": "r²SCAN, with Löwdin's projections of the states", "program": "our DFT code", "known_error": "In our tests on 61 crystals, our DFT code and VASP agreed within 0.05 eV on a centre and 1 point on a share nine times in ten, but another choice of orbitals often changes a share by 10 to 60% of itself, and typically moves a centre by 0.1 eV, or by 0.3 for an early metal's d and 0.7 for a metal's p."}, "notes": ["Our DFT code projects the states on free atoms' orbitals, made orthogonal by Löwdin's method, and our own script averages over energy, so counts and shares are approximate.", "A shell's centre is the mean energy of the middle 80% of its filled states, over all its element's atoms, and its marks are the means around their 10% and 90% points. Its count includes its share of the bonds, so a formally empty shell has one too.", "Energies are from the Fermi level, and states are counted down to −12 eV, or −17 for Ge 4s and Ge 4p. A shell may have gaps between its marks, so its centre is a mean and needn't be a level. Weight in a distant band can pull a mark far out, and the centre too.", "Densities of states are of both spins, and are converged to about 5%, except beside narrow peaks and in dips. Those at the Fermi level are averaged over about 0.1 eV, so beside a steep edge they take in its tail.", "The rest of the states lies in shells that aren't named, such as most elements' outer s, or in no orbital, as between the atoms. Most metals' empty p shells aren't projected on, so their neighbours' counts and shares take in part of that weight."], "caution": "The crystal's structure or ground state is in some doubt; see the notes after the results.", "structure": {"cell": {"a": 5.929, "b": 3.074, "c": 6.455}, "sites": [["Ru", "4c", 0.0085, 0.25, 0.1968], ["Ge", "4c", 0.1901, 0.25, 0.5562]], "relaxed_in": "r²SCAN", "starting_structure": "a calculated one from the Alexandria database"}, "values": {"filled_shells": {"Ru 4d": {"electrons_per_atom": 7.4, "centre_eV": -2.37, "lower_mark_eV": -5.3, "upper_mark_eV": -0.4}, "Ge 4s": {"electrons_per_atom": 1.3, "centre_eV": -9.02, "lower_mark_eV": -11.3, "upper_mark_eV": -4.5}, "Ge 4p": {"electrons_per_atom": 2.6, "centre_eV": -3.71, "lower_mark_eV": -7.5, "upper_mark_eV": -1.2}}, "states_at_the_fermi_level_per_eV_per_atom": 0.75, "mean_states_per_eV_per_atom_in_ranges_from_the_fermi_level": {"−1.5 to 0 eV": 0.89, "−0.3 to 0 eV": 0.99, "0 to 0.3 eV": 0.54, "0 to 1.5 eV": 0.4}, "shares_at_the_fermi_level_percent": {"Ru 4d": 82, "Ge 4p": 13, "Ge 4s": 2, "the rest": 3}, "states_at_the_fermi_level_per_eV_per_atom_of_its_element": {"Ru 4d": 1.24, "Ge 4s": 0.03, "Ge 4p": 0.2}}, "ground_state": {"method": "r²SCAN", "program": "our DFT code", "energy_above_hull_meV_per_atom": 56, "magnetic_order": "none"}, "notes_on_the_results": {"notes": ["Within 1.5 eV of the Fermi level the density of states, per eV and atom and averaged over about 0.1 eV, is highest (1.16) at −0.35 eV. Within 1.5 eV of the Fermi level it is lowest (0.29) at +0.60 eV.", "The remaining notes are on the crystal's structure and ground state.", "Another structure of this formula, one from the Materials Project in space group P2_13, lies 49 meV per atom below the crystal."]}, "run_times": {"this_property": ["Our DFT code, r²SCAN single point with density of states (8 atoms, 432 k-points, 2,310-point k-mesh for the density of states): 26 s on 16 vCPUs (AMD EPYC)."]}}